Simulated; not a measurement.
{"conductor": "Ir (fcc)", "boundary": "Σ3 (111)[1-10] symmetric tilt boundary (the coherent twin)", "disorientation_deg": 60.0, "guest": "S", "series": ["The resistance that guests add to the Σ3 (111)[1-10] symmetric tilt boundary of Ir (fcc)", "The resistance that S adds to conductors' grain boundaries"], "method": "Landauer transmission at zero bias between two semi-infinite perfect crystals, from plane-wave PAW DFT in our DFT code, in r²SCAN, PBEsol, LAK (the meta-GGA of Lebeda, Aschebrock and Kümmel) and PBEsol+SOC (with spin–orbit coupling), all on one structure. The junction's potential comes from a slab of 69 atoms, with about 15 Å or more of each crystal, k-points that span 38 Å or more, a Gaussian smearing of 0.1 eV and no search for lower electronic states. Each crystal's potential comes from a bulk run of its own. The plane waves fade out smoothly around 570 eV in r²SCAN, 330 eV in PBEsol, 570 eV in LAK and 330 eV in PBEsol+SOC. The conductance per area, G, is averaged over the electrons' energies at 300 K, with the atoms at rest, and is summed over 1,096 inequivalent k-points in r²SCAN, which the program refined. With G₁ and G₂ the perfect crystals' ballistic conductances, the specific resistance is 1/G − (1/G₁ + 1/G₂)/2, a formula that takes the arriving electrons' directions to be randomised. 1 fΩ m² is 10⁻¹⁵ Ω m². Those sizes and methods are of the cell with 5.21 guests per nm². The clean boundary has the same cutoffs, in its own repeat.", "structure_found_by": "The clean boundary is flat, ordered and at 0 K. 3,887 trials on interatomic potentials, ranked by the learned potential PET-MAD, proposed its forms. r²SCAN relaxed the best in a periodic bicrystal, whose boundaries are about 13 Å apart, and this is the lowest that ended soundly, or the simplest that ties with it. It was then set between two perfect crystals at r²SCAN's lattice, which were held at the offset of that bicrystal's grains, and r²SCAN relaxed the 20 Å between them again, in a slab with about 7 Å or more of each. At 1.3 guests per nm², a learned potential proposed the guest's sites, r²SCAN relaxed 7 of them, and the lowest sound one was taken. Each denser cell starts from that site in a smaller repeat, with no new search, so it needn't be the lowest form at its coverage, and whether it would form wasn't calculated. Every cell was relaxed as a bicrystal with guests at one of its two boundaries, whose grains could part and slide, and then between perfect crystals as the clean one was. The guests are an ordered array, and not a random one. The dilute guest had no moment over 0.1 μB, so no cell has spin.", "tests": "On 15 ordered grain boundaries in 11 conductors, 25 Å of each crystal in the slab changed the resistance by at most 0.5%. Relaxing a region about 10 Å thicker around each of those boundaries changed its resistance by at most 2%. As a second code, SIESTA with TBtrans repeated 200 of our smaller ordered boundaries in PBEsol, on the same structures and by the same formula. Of those, 95 had a guest, and 183 were drawn at random. It gave no result on 2 more. Our DFT code's whole resistance differed from SIESTA's by a median 1.3%, and by at most 20%. In seven null tests, in which the guest was the host's own atom in a shaken supercell, the resistance came within 1.5% of the clean boundary's, and our margin for a real change is twice that. Without the refined run, what the guests add in the main method moved by a median 0.2% of the clean boundary's resistance, and by at most 3%, in 51 cells of 19 cases. A null test at copper's coherent twin was then 3.6% off, so without that run the margin is 7% at a boundary that reflects under a tenth.", "lab_check": "We found no usable measurement of what a known amount of an impurity adds to a boundary's resistance. On elemental metals' clean boundaries this method missed its lab check, as in earlier studies, since real polycrystals resisted up to several times as much.", "the_dilute_site": {"about": "In r²SCAN, PBEsol and RPBE, on r²SCAN's structures, scaled to each method's lattice, at a fixed length and at 0 K. A negative energy favours the boundary over the guest's lowest site in the bulk. In 20 tests, twice the area moved such an energy by about 0.04 eV on average (3 to 6% of the mean size), and by 0.2 eV at most. The lab check above isn't of these energies.", "sort": "in place of Ir", "distance_from_the_boundary's_plane_A": 0.36, "segregation_energy_eV": {"r²SCAN": -0.21, "PBEsol": -0.21, "RPBE": -0.19}}, "by_coverage": [{"guests_per_nm2": 1.3, "guests'_spacing_along_their_rows_and_between_those_A": [9.4, 8.2], "doubts": ["Some of these results are doubtful; see the notes after them."], "results": {"r²SCAN": {"specific_resistance_fOhm_m2": 0.215, "conductance_per_fOhm_m2": 1.345, "perfect_crystal's_ballistic_conductance_per_fOhm_m2": 1.89, "percent_of_channels_reflected": 28.9, "program's_estimate_of_the_k_sum's_error_in_the_conductance_percent": 0.8}, "PBEsol": {"specific_resistance_fOhm_m2": 0.212, "conductance_per_fOhm_m2": 1.362, "perfect_crystal's_ballistic_conductance_per_fOhm_m2": 1.91, "percent_of_channels_reflected": 28.8, "program's_estimate_of_the_k_sum's_error_in_the_conductance_percent": 0.8}, "LAK": {"specific_resistance_fOhm_m2": 0.221, "conductance_per_fOhm_m2": 1.318, "perfect_crystal's_ballistic_conductance_per_fOhm_m2": 1.86, "percent_of_channels_reflected": 29.1, "program's_estimate_of_the_k_sum's_error_in_the_conductance_percent": 0.7}, "PBEsol+SOC": {"specific_resistance_fOhm_m2": 0.253, "conductance_per_fOhm_m2": 1.243, "perfect_crystal's_ballistic_conductance_per_fOhm_m2": 1.81, "percent_of_channels_reflected": 31.5, "program's_estimate_of_the_k_sum's_error_in_the_conductance_percent": 0.8}}, "clean_boundary's_specific_resistance_fOhm_m2": {"r²SCAN": 0.0979, "PBEsol": 0.0965, "LAK": 0.0996, "PBEsol+SOC": 0.138}, "added_resistance_fOhm_m2": {"r²SCAN": 0.117, "PBEsol": 0.115, "LAK": 0.121, "PBEsol+SOC": 0.116}, "added_as_percent_of_the_clean": {"r²SCAN": 120, "PBEsol": 119, "LAK": 122, "PBEsol+SOC": 84}, "agreement": "All 4 methods with a value have it raise the resistance, by 84% to 122%.", "in_r²SCAN": {"guest's_neighbours_within_1.25_times_its_shortest_bonds_A": {"Ir": [2.34, 2.34, 2.35, 2.35, 2.83, 2.83, 2.84]}, "widening_over_the_clean_boundary_A": 0.01, "grains'_slide_from_the_start_A": 0.0, "largest_change_in_a_distance_under_3.5_A_from_the_start_A": 0.01, "guest's_Bader_charge_e": -0.19}, "notes_on_the_results": {"doubts": ["In r²SCAN and PBEsol and LAK and PBEsol+SOC this cell or the clean one lacks the second, refined self-consistent run, so their difference is less sure."]}}, {"guests_per_nm2": 3.12, "guests'_spacing_along_their_rows_and_between_those_A": [4.7, 6.8], "doubts": ["Some of these results are doubtful; see the notes after them."], "results": {"r²SCAN": {"specific_resistance_fOhm_m2": 0.4, "conductance_per_fOhm_m2": 1.075, "perfect_crystal's_ballistic_conductance_per_fOhm_m2": 1.89, "percent_of_channels_reflected": 43.0, "program's_estimate_of_the_k_sum's_error_in_the_conductance_percent": 0.9}, "PBEsol": {"specific_resistance_fOhm_m2": 0.392, "conductance_per_fOhm_m2": 1.092, "perfect_crystal's_ballistic_conductance_per_fOhm_m2": 1.91, "percent_of_channels_reflected": 42.9, "program's_estimate_of_the_k_sum's_error_in_the_conductance_percent": 0.9}, "LAK": {"specific_resistance_fOhm_m2": 0.412, "conductance_per_fOhm_m2": 1.052, "perfect_crystal's_ballistic_conductance_per_fOhm_m2": 1.85, "percent_of_channels_reflected": 43.3, "program's_estimate_of_the_k_sum's_error_in_the_conductance_percent": 1.0}, "PBEsol+SOC": {"specific_resistance_fOhm_m2": 0.438, "conductance_per_fOhm_m2": 1.01, "perfect_crystal's_ballistic_conductance_per_fOhm_m2": 1.81, "percent_of_channels_reflected": 44.3, "program's_estimate_of_the_k_sum's_error_in_the_conductance_percent": 0.9}}, "clean_boundary's_specific_resistance_fOhm_m2": {"r²SCAN": 0.0979, "PBEsol": 0.0965, "LAK": 0.0996, "PBEsol+SOC": 0.138}, "added_resistance_fOhm_m2": {"r²SCAN": 0.302, "PBEsol": 0.296, "LAK": 0.312, "PBEsol+SOC": 0.301}, "added_as_percent_of_the_clean": {"r²SCAN": 309, "PBEsol": 307, "LAK": 313, "PBEsol+SOC": 219}, "agreement": "All 4 methods with a value have it raise the resistance, by 219% to 313%.", "in_r²SCAN": {"guest's_neighbours_within_1.25_times_its_shortest_bonds_A": {"Ir": [2.3, 2.32, 2.34, 2.46, 2.71, 2.76, 2.87]}, "widening_over_the_clean_boundary_A": 0.05, "grains'_slide_from_the_start_A": 0.04, "largest_change_in_a_distance_under_3.5_A_from_the_start_A": 0.14, "guest's_Bader_charge_e": -0.19}, "notes_on_the_results": {"doubts": ["In r²SCAN and PBEsol and LAK and PBEsol+SOC this cell or the clean one lacks the second, refined self-consistent run, so their difference is less sure."]}}, {"guests_per_nm2": 5.21, "guests'_spacing_along_their_rows_and_between_those_A": [4.7, 4.1], "doubts": ["Some of these results are doubtful; see the notes after them."], "results": {"r²SCAN": {"specific_resistance_fOhm_m2": 0.615, "conductance_per_fOhm_m2": 0.8752, "perfect_crystal's_ballistic_conductance_per_fOhm_m2": 1.89, "percent_of_channels_reflected": 53.8, "program's_estimate_of_the_k_sum's_error_in_the_conductance_percent": 0.9}, "PBEsol": {"specific_resistance_fOhm_m2": 0.591, "conductance_per_fOhm_m2": 0.8982, "perfect_crystal's_ballistic_conductance_per_fOhm_m2": 1.91, "percent_of_channels_reflected": 53.1, "program's_estimate_of_the_k_sum's_error_in_the_conductance_percent": 0.9}, "LAK": {"specific_resistance_fOhm_m2": 0.648, "conductance_per_fOhm_m2": 0.8435, "perfect_crystal's_ballistic_conductance_per_fOhm_m2": 1.86, "percent_of_channels_reflected": 54.7, "program's_estimate_of_the_k_sum's_error_in_the_conductance_percent": 1.0}, "PBEsol+SOC": {"specific_resistance_fOhm_m2": 0.634, "conductance_per_fOhm_m2": 0.844, "perfect_crystal's_ballistic_conductance_per_fOhm_m2": 1.82, "percent_of_channels_reflected": 53.5, "program's_estimate_of_the_k_sum's_error_in_the_conductance_percent": 0.8}}, "clean_boundary's_specific_resistance_fOhm_m2": {"r²SCAN": 0.0979, "PBEsol": 0.0965, "LAK": 0.0996, "PBEsol+SOC": 0.138}, "added_resistance_fOhm_m2": {"r²SCAN": 0.517, "PBEsol": 0.495, "LAK": 0.548, "PBEsol+SOC": 0.497}, "added_as_percent_of_the_clean": {"r²SCAN": 528, "PBEsol": 513, "LAK": 551, "PBEsol+SOC": 361}, "agreement": "All 4 methods with a value have it raise the resistance, by 361% to 551%.", "in_r²SCAN": {"guest's_neighbours_within_1.25_times_its_shortest_bonds_A": {"Ir": [2.33, 2.33, 2.36, 2.37, 2.8, 2.8, 2.86]}, "widening_over_the_clean_boundary_A": 0.07, "grains'_slide_from_the_start_A": 0.04, "largest_change_in_a_distance_under_3.5_A_from_the_start_A": 0.06, "guest's_Bader_charge_e": -0.2}, "notes_on_the_results": {"doubts": ["In r²SCAN and PBEsol and LAK and PBEsol+SOC this cell or the clean one lacks the second, refined self-consistent run, so their difference is less sure."]}}], "the_boundary": {"about": "In r²SCAN, for the clean boundary in the periodic bicrystal. A bond joins atoms within 3.28 Å. An atom is disturbed if its neighbours lie, as a root mean square, over a tenth of the shortest bond from their places in either grain. So small an energy is sensitive to the k-points. ", "lattice_constants_A": [3.845, 3.845, 3.845], "energy_J_m2": 0.236, "excess_volume_A3_per_A2": 0.0, "repeat's_area_A2": 6.4, "the_boundary's_plane_is": "a mirror", "disturbed_atoms_per_nm2": 15.6, "net_bonds_missing_per_nm2": 0.0, "shortest_distances_A": {"bicrystal": {"Ir–Ir": 2.71}, "bulk": {"Ir–Ir": 2.72}}}, "structure_at_5.21_guests_per_nm2": {"guest's_place_among_the_atoms_between_counted_from_0": 12, "repeat_in_the_plane_A": [[4.0782, -2.3546, 0.0], [4.0782, 2.3546, 0.0]], "lower_crystal": {"fills_the_heights_below_A": 3.332, "vectors_A": [[1.3594, -2.3546, 0.0], [2.7188, 0.0, 0.0], [1.3594, -0.7849, 2.2199]], "atoms_A": [["Ir", 0.683, 1.176, 6.662]]}, "atoms_between_A": [["Ir", 3.403, -0.394, 4.44], ["Ir", 6.118, -0.394, 4.447], ["Ir", 0.682, -0.39, 4.447], ["Ir", 3.404, 1.173, 6.664], ["Ir", 2.046, -1.179, 6.664], ["Ir", 4.766, -1.181, 6.669], ["Ir", 2.031, 0.398, 8.87], ["Ir", 4.764, 0.386, 8.882], ["Ir", 3.408, -1.963, 8.882], ["Ir", 3.353, -0.366, 11.084], ["Ir", 6.107, -0.364, 11.121], ["Ir", 4.729, 1.958, 11.12], ["S", 5.177, -1.418, 13.022], ["Ir", 3.389, 1.175, 13.404], ["Ir", 2.037, -1.167, 13.404], ["Ir", 3.363, -0.372, 15.611], ["Ir", 6.099, -0.363, 15.611], ["Ir", 4.723, 1.964, 15.611], ["Ir", 4.731, 0.407, 17.82], ["Ir", 3.373, -1.945, 17.82], ["Ir", 2.01, 0.41, 17.827], ["Ir", 4.727, -1.159, 20.009], ["Ir", 3.37, 1.194, 20.052], ["Ir", 2.01, -1.16, 20.052], ["Ir", 6.085, -0.375, 22.261], ["Ir", 3.371, -0.376, 22.259], ["Ir", 0.649, -0.372, 22.261]], "upper_crystal": {"fills_the_heights_above_A": 23.373, "vectors_A": [[-1.3594, 2.3546, 0.0], [-2.7188, 0.0, 0.0], [-1.3594, 0.7849, 2.2199]], "atoms_A": [["Ir", 3.367, 1.196, 20.043]]}}, "run_times": ["r²SCAN relaxation between two leads, in our DFT code, 2 runs (15 to 45 atoms): 10 to 304 s each on 16 vCPUs (AMD EPYC, AMD EPYC 9755).", "r²SCAN relaxation of a bicrystal and its third vector, in our DFT code, 2 runs (144 atoms): 71 to 187 s each on 32 vCPUs (AMD EPYC, AMD EPYC 9755).", "r²SCAN relaxation between two leads, in our DFT code, 2 runs (75 to 180 atoms): 392 to 1,311 s each on 32 vCPUs (AMD EPYC 9755).", "r²SCAN transmission in our DFT code (276 atoms): 509 s on one H100.", "PBEsol transmission in our DFT code (276 atoms): 531 s on one H100.", "LAK transmission in our DFT code (276 atoms): 547 s on one H100.", "PBEsol+SOC transmission in our DFT code, 3 runs (23 to 276 atoms): 32 to 2,868 s each on one H100.", "r²SCAN transmission in our DFT code, 2 runs (23 to 69 atoms): 168 to 1,772 s each on 16 vCPUs (Intel Xeon, Intel Xeon 6975P-C).", "PBEsol transmission in our DFT code, 2 runs (23 to 69 atoms): 119 to 1,962 s each on 16 vCPUs (Intel Xeon, Intel Xeon 6975P-C).", "LAK transmission in our DFT code, 2 runs (23 to 69 atoms): 182 to 1,504 s each on 16 vCPUs (Intel Xeon, Intel Xeon 6975P-C).", "r²SCAN relaxation of a bicrystal and its third vector, in our DFT code, 4 runs (36 to 60 atoms): 13 to 179 s each on 16 vCPUs (AMD EPYC, Intel Xeon 6975P-C).", "r²SCAN transmission in our DFT code (115 atoms): 1,246 s on 32 vCPUs (AMD EPYC).", "PBEsol transmission in our DFT code (115 atoms): 1,031 s on 32 vCPUs (Intel Xeon).", "LAK transmission in our DFT code (115 atoms): 2,257 s on 32 vCPUs (Intel Xeon).", "PBEsol+SOC transmission in our DFT code (69 atoms): 5,049 s on 32 vCPUs (AMD EPYC 9755)."]}